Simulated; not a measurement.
{"formula": "Sr2MgZrS5", "space_group": "Cmc2_1", "property": "second-order optical susceptibility", "method": {"name": "r²SCAN perturbation theory to third order, for the electrons at low frequency with the ions held", "program": "The DFT code, with our own scripts for the figures over directions", "known_error": "In our tests on 17 crystals with gaps over 1.5 eV in r²SCAN, a main entry was typically 15% from the one measured with infrared light and at worst 3 times it, in NaNO₂, and small entries were far rougher."}, "notes": ["The response has local fields but no excitons, and keeps r²SCAN's own gap, which is about 1.6 eV on its k-mesh, though a mesh can miss the band edges.", "d is half of χ⁽²⁾, in Voigt's notation with x, y and z along a, b and c. Symmetry, and Kleinman's at low frequency, gives the entries that aren't listed, and all change sign in the inverted crystal.", "A powder's d is Kurtz and Perry's root mean square over orientations, which ignores phase matching. The largest d is a size, without its sign.", "Miller's ratio is the powder's d over the cube of the mean linear susceptibility.", "A direction in square brackets is a lattice vector's.", "The remaining notes are on the crystal's structure and ground state.", "The gap in r²SCAN is typically 20 to 30% too narrow, by our tests."], "structure": {"cell": {"a": 3.95, "b": 16.83, "c": 12.851}, "sites": [["Sr", "4a", 0, 0.0946, 0], ["Sr", "4a", 0, 0.1305, 0.3636], ["Mg", "4a", 0, 0.4486, 0.219], ["Zr", "4a", 0, 0.2196, 0.6451], ["S", "4a", 0, 0.0668, 0.6127], ["S", "4a", 0, 0.2731, 0.0075], ["S", "4a", 0, 0.3004, 0.2752], ["S", "4a", 0, 0.3667, 0.6712], ["S", "4a", 0, 0.4986, 0.8897]], "relaxed_in": "r²SCAN", "starting_structure": "a calculated one from the Alexandria database"}, "values": {"powder_d_pm_per_V": 2.49, "largest_d_with_pump_and_harmonic_polarised_alike_pm_per_V": 4.41, "light_polarised_for_that_d": "along [011]", "d_pm_per_V": {"d32": 3.57, "d31": -1.37, "d33": 1.32}, "refractive_indices_for_light_polarised": {"along a": 2.457, "along b": 2.408, "along c": 2.229}, "miller_ratio_pm_per_V": 0.026}, "ground_state": {"method": "r²SCAN", "program": "dft", "energy_above_hull_meV_per_atom": 36, "magnetic_order": "none"}, "run_times": {"this_property": ["r²SCAN DFPT Raman tensors and χ⁽²⁾ with their ground state (18 atoms, 24 k-points, 162-point k-mesh for the density and further k-points of its own for the field's response): 15 min on 16 vCPUs (Intel Xeon)."]}}